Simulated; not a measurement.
{"formula": "Na6MnS4", "space_group": "P6_3mc", "property": "electric field gradients and quadrupole couplings", "method": {"name": "r²SCAN", "program": "dft", "known_error": "In our tests on 74 crystals, none a known magnet or with a U, 83 quadrupole couplings lay typically 10% from the measured ones, but small ones can be far off, and in four salts with nearly degenerate d orbitals Fe's Mössbauer splittings were mostly 1.6 to 3 times too large."}, "notes": ["The gradients are for atoms at rest. Vzz is the tensor's principal value of largest size. A coupling is the size of eQVzz/h, for the isotope's tabulated quadrupole moment Q (Stone, IAEA, INDC(NDS)-0833, 2021). A site's number counts its element's sites in the structure's order.", "The gradients are those of the magnetic state, whose order, uneven filling of the orbitals or slight distortion can give a site a gradient or an asymmetry that the structure's symmetry forbids. Where it makes a site's atoms differ, the largest is given. An NQR line leaves out the hyperfine field of that order, which would split it.", "The remaining notes are on the crystal's structure and ground state.", "r²SCAN can choose the wrong magnetic order, or give one to a crystal that really has none."], "caution": "Some of these results are doubtful; see the notes after them.", "structure": {"cell": {"a": 8.956, "c": 6.919}, "sites": [["Na", "6c", 0.1464, 0.8536, 0], ["Na", "6c", 0.4679, 0.5321, 0.3312], ["Mn", "2b", "1/3", "2/3", 0.7137], ["S", "2b", "1/3", "2/3", 0.0617], ["S", "6c", 0.1862, 0.8138, 0.6049]], "relaxed_in": "r²SCAN", "starting_structure": "a measured one from the Crystallography Open Database"}, "values": {"sites": {"Na1": {"Vzz_1e21_V_per_m2": 0.93, "asymmetry": 0.92, "Vzz_axis": "at 82° to its shortest bond (to S)", "isotope": "23Na", "quadrupole_coupling_size_MHz": 2.33, "highest_NQR_line_MHz": 1.32}, "Na2": {"Vzz_1e21_V_per_m2": -0.32, "asymmetry": 0.05, "Vzz_axis": "at 60° to its shortest bond (to S)", "isotope": "23Na", "quadrupole_coupling_size_MHz": 0.798, "highest_NQR_line_MHz": 0.399}, "Mn": {"Vzz_1e21_V_per_m2": 0.25, "asymmetry": 0.0, "isotope": "55Mn", "quadrupole_coupling_size_MHz": 2.01, "highest_NQR_line_MHz": 0.603}, "S1": {"Vzz_1e21_V_per_m2": 1.0, "asymmetry": 0.01, "isotope": "33S", "quadrupole_coupling_size_MHz": 1.69, "highest_NQR_line_MHz": 0.843}, "S2": {"Vzz_1e21_V_per_m2": 1.83, "asymmetry": 0.5, "isotope": "33S", "quadrupole_coupling_size_MHz": 3.07, "highest_NQR_line_MHz": 1.6}}}, "ground_state": {"method": "r²SCAN", "program": "dft", "energy_above_hull_meV_per_atom": 0, "magnetic_order": "antiferromagnetic"}, "notes_on_the_results": {"notes": ["Where the asymmetry is near 1, Vzz's sign and axis say little.", "The remaining notes are on the crystal's structure and ground state.", "Learned potentials relaxed some other structures of this formula and put them higher, and DFT didn't calculate them, so one may still be lower.", "Without a U, the gap in r²SCAN of a compound with moments on an open d shell can be several times too narrow."]}, "run_times": {"this_property": ["r²SCAN single point with electric field gradients (44 atoms, 108 k-points, spin-polarised): 4.7 min on 16 vCPUs (AMD EPYC)."]}}